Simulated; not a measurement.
{"step": "SiHBr2* → SiBr2* + H*", "face": "ZrSi₂(021)", "about": "Part of a network of reactions for the thermal atomic layer deposition of ZrSi2 on itself. The slab was cut from the crystal at rev-vdW-DF2's lattice (a = 3.698, b = 14.789, c = 3.674 Å), and is 8.9 Å thick, with its lowest 56% of atoms held and Si outermost. In rev-vdW-DF2 it had the lowest surface energy, by only 2.8%, of 36 endings of 9 low-index faces that aren't polar, each in its smallest cell, at chemical potentials midway between those of the film's equilibria with its two neighbouring solids. In rev-vdW-DF2's tests of this slab with Cl, CO and an adatom, a finer k-mesh than the energies' moved an energy of adsorption by up to 0.02 eV (1.3%), a wider cell (where the site was the same) by 0.03 eV (2.3%), and more held layers by 0.10 eV (7.1%), where the percentages are of those energies' mean size. By rev-vdW-DF2's static energies this ending would take up more Si even at the film's Si-poor limit, so a lone fragment here binds to a face that would probably be partly covered.", "method": "Plane-wave PAW DFT in our DFT code. rev-vdW-DF2 made the structures and vibrations, from starts that learned potentials proposed, and r²SCAN+rVV10, optB88-vdW and RPBE are single points on those structures. optB88-vdW is close kin to rev-vdW-DF2, so their agreement shows little, and RPBE has no dispersion, so it binds large fragments too weakly. A star marks what is adsorbed. Each fragment is alone in its cell on a clean face, where a film that grows is crowded and rough. Energies are electronic, with no zero-point energy unless they say so. The slab is Zr18Si36, with its lowest 30 atoms held, in a cell of 0.92 nm² by 25 Å, with a dipole correction. Its k-mesh is 2×2 shifted for structures and 3×3 for energies, which are extrapolated from a Gaussian smearing of 0.2 eV. Each energy had a search for lower electronic states. rev-vdW-DF2's also tested for a magnet, and the other methods have spin only where it found one. Wavenumbers are with the slab held still, so by the reduced mass the stretch of a bond to one of its atoms is too low, by up to about half where that atom is much the lighter. Reactants and products are each at their lowest found, and apart, from runs that aren't among those timed here. Atoms count as bonded within 1.22 times the sum of their covalent radii plus 0.1 Å, and hollows of different stacking aren't told apart.", "search": "The learned potential PET-MAD began 18 scans and 40 guesses with the bonds half made, and refined the lowest, which it also tried at 24 other places. Another learned potential climbed from 32 copies of the lowest tops. DFT tried 4 of the lowest paths, and a lower one may exist. Moves between sites and conformers are taken to be faster than the step. One calculator jumped between all these structures, which is the likely cause of any warning on its trajectory's energy.", "known_errors": ["Against 15 barriers of small molecules on Ru, Rh, Ir and NiAl, derived from measurements (three are those of functionals that match molecular beams, one of them RPBE), the mean absolute error was 0.41 eV (46% of the mean size) in rev-vdW-DF2, 0.50 (55%) in r²SCAN+rVV10, 0.35 (39%) in optB88-vdW and 0.16 (18%) in RPBE. On average rev-vdW-DF2 put the 7 from the gas 0.56 eV (77%) too low, the 5 splittings on the surface 0.29 eV (31%) too low and the 3 recombinations 0.28 eV (22%) too high. In rev-vdW-DF2, 29 differences between them of over 0.2 eV (0.87 on average) were 58% off, and 86% had the right sign. So rev-vdW-DF2 missed our pass mark (0.2 eV and 25%, with differences under 50% off and 85% right in sign). RPBE met it. Trends between faces are barely tested. No measured case had a halogen, a precursor or a large ligand, or was on Mo or a silicide.", "A random 162 steps were searched again on PET-MAD alone, about three times as hard and from another seed. In rev-vdW-DF2 its top was over 0.1 eV lower (about 14% of a typical barrier) in 24, and that much higher in 11. Only 10 of the lower ones were converged saddles that lead to the products, and those were at most 0.5 eV lower.", "As a test of the program alone, VASP made r²SCAN+rVV10 single points on the same structures for 1099 steps of smaller fragments without spin. Its barriers differed from our DFT code's by a mean 0.004 eV (0.6% of their mean size), and by at most 0.03."], "outcome": "The top is a saddle that was converged on DFT's forces, with a negative curvature along its mode. DFT relaxations from its two sides gave the structures before and after it. Those could stop at 0.05 eV/Å, so either may be a shelf and no true minimum.", "top_above_the_reactants_eV": {"rev-vdW-DF2": 0.32, "r²SCAN+rVV10": 0.4, "optB88-vdW": 0.43, "RPBE": 0.46, "range": "0.14 eV, 35% of their mean size (0.11 eV without RPBE)"}, "reaction_energy_eV": {"rev-vdW-DF2": -0.41, "r²SCAN+rVV10": -0.49, "optB88-vdW": -0.34, "RPBE": -0.4, "range": "0.15 eV, 37% of their mean size (0.15 eV without RPBE)", "signs": "agree"}, "rates": {"about": "By transition-state theory, at kT/h over the highest in free energy of the top and the two sides, with no tunnelling, diffusion or count of equivalent paths. Where two fragments meet, a constant is per site, and is to be multiplied by both coverages. The adsorbate's atoms vibrate harmonically on a rigid slab, with imaginary modes and those under 50 cm⁻¹ raised to that, which understates the entropy of what is loosely bound.", "°C": [200, 300, 400], "forward": {"rev-vdW-DF2_zero_point_change_to_the_top_eV": -0.1, "rev-vdW-DF2_prefactor_over_the_top_at_300_°C_per_s": "8.1e+12", "log10_rate_constant_per_s": {"rev-vdW-DF2": [10.4, 10.9, 11.3], "r²SCAN+rVV10": [9.6, 10.3, 10.7], "optB88-vdW": [9.3, 10.0, 10.5], "RPBE": [9.0, 9.7, 10.2], "range": [1.4, 1.2, 1.1], "range_without_RPBE": [1.1, 0.9, 0.8]}}, "backward": {"rev-vdW-DF2_zero_point_change_to_the_top_eV": -0.06, "rev-vdW-DF2_prefactor_over_the_top_at_300_°C_per_s": "5.5e+12", "log10_rate_constant_per_s": {"rev-vdW-DF2": [5.6, 6.9, 7.8], "r²SCAN+rVV10": [3.9, 5.4, 6.6], "optB88-vdW": [5.1, 6.5, 7.5], "RPBE": [4.1, 5.7, 6.8], "range": [1.7, 1.5, 1.2], "range_without_RPBE": [1.7, 1.5, 1.2]}}}, "in_rev-vdW-DF2": {"apart": {"SiHBr2*": "Si to 1 Si and 1 Zr; H to 1 Zr", "SiBr2*": "Si to 2 Si and 1 Zr", "H*": "H to 1 Si and 1 Zr"}, "along_the_path": {"before": {"eV_against_the_top_on_the_structures_mesh": -0.15, "parting_Si2–H3_Å": 1.64, "bonded": "Br to 1 Zr; Si to 2 Si and 2 Zr; H to 1 Zr"}, "top": {"eV_against_the_top_on_the_structures_mesh": 0.0, "parting_Si2–H3_Å": 1.99, "bonded": "Br to 1 Zr; Si to 2 Si and 2 Zr; H to 1 Zr"}, "after": {"eV_against_the_top_on_the_structures_mesh": -0.06, "parting_Si2–H3_Å": 2.47, "bonded": "Br to 1 Zr; Si to 2 Si and 2 Zr; H to 1 Si and 1 Zr"}}, "at_the_top": {"bonds_to_the_slab_Å": {"Br1–Zr(s)": [2.95], "Si2–Si(s)": [2.34, 2.46], "Si2–Zr(s)": [2.82, 3.33], "H3–Zr(s)": [2.0]}, "own_bonds_Å": {"Br1–Si2": 2.48, "Si2–Br4": 2.25}, "bader_charge_e": -0.72, "bader_charges_e": {"Br1": -0.55, "Si2": 0.87, "H3": -0.42, "Br4": -0.61}, "work_function_eV": {"clean": 4.95, "with_it": 5.07}, "d_band_centre_of_the_bonded_atoms_when_clean_eV": 1.29, "largest_move_of_a_slab_atom_Å": 0.15, "wavenumbers_cm-1": "564i 36 47 63 92 100 128 248 265 438 681 1272", "structure_Å": "Br1 0.00 0.00 1.67; Si2 -1.28 -2.04 1.07; H3 -2.70 -3.27 0.43; Br4 -1.87 -2.72 3.13; Zr(s) 0.43 -0.35 -1.23; Zr(s) -1.71 -3.48 -1.30; Si(s) -2.44 -0.73 -0.48; Si(s) 0.79 -2.97 0.11"}}, "run_times": ["a search for a fragment's poses with the learned potential PET-MAD (58 atoms): 255 s on 16 vCPUs (AMD EPYC).", "a search for a step's saddles with the learned potential PET-MAD (58 atoms): 1,401 s on 16 vCPUs (Intel Xeon).", "rev-vdW-DF2 search for a saddle and its ends in our DFT code, with the learned potential PET-MAD choosing the steps, 2 runs (58 atoms): 129 to 441 s each on 16 vCPUs (AMD EPYC).", "rev-vdW-DF2 relaxation of a slab in our DFT code (54 atoms): 18 s on 16 vCPUs (AMD EPYC).", "rev-vdW-DF2 single point on a slab in our DFT code, with a search for lower electronic states, 3 runs (54 to 58 atoms): 11 to 114 s each on 16 vCPUs (AMD EPYC).", "r²SCAN+rVV10 single point on a slab in our DFT code, with a search for lower electronic states, 2 runs (54 to 58 atoms): 89 to 105 s each on 16 vCPUs (AMD EPYC, Intel Xeon).", "optB88-vdW single point on a slab in our DFT code, with a search for lower electronic states, 2 runs (54 to 58 atoms): 50 to 59 s each on 16 vCPUs (Intel Xeon).", "RPBE single point on a slab in our DFT code, with a search for lower electronic states, 2 runs (54 to 58 atoms): 15 to 16 s each on 16 vCPUs (AMD EPYC).", "searches for saddles and their ends with a learned potential, and not DFT (58 atoms): 15 s on one shared H100.", "rev-vdW-DF2 force constants of an adsorbate by finite differences in our DFT code (58 atoms): 204 s on 16 vCPUs (Intel Xeon)."]}